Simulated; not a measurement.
{"formula": "ZnTe", "space_group": "F-43m", "property": "point defect", "of": {"defect": "Ni on Zn's site"}, "method": {"name": "HSE06 supercell at one k-point, with the atoms relaxed from where r²SCAN+rVV10 left them after a search in PBEsol, and corrected for its size, with r²SCAN+rVV10's changes of energy in a larger supercell of 128 atoms", "program": "VASP 6.6.1, with our DFT code for the band gap and the permittivities, and pydefect 0.10.1 for the correction", "known_error": "Twelve levels of V to Ni in five semiconductors, none an oxide or halide, lay 0.2 eV too near the valence band on average and up to 0.75; those tests had no larger supercell and no relaxation in the hybrid."}, "notes": ["Charges from +2 to −2 were calculated, in a supercell of 54 atoms whose images lie 12.9 Å apart. There, at one mean-value k-point, away from Γ, VASP relaxed 21 defect structures with PBEsol, and then, with r²SCAN+rVV10, the best at each charge that the defect held. A relaxation stops, often at its first step in the second functional, once it is predicted to gain under 4 meV more in the first or 8 meV in the second, and that gain is counted. One that runs out of steps may have up to 50 meV left. The size correction (after Kumagai and Oba) uses a static permittivity of 10.3.", "Where Ni has a partly filled d or f shell, its levels are less sure, since its starting structures and spins are r²SCAN's, and a hybrid too can misplace such a shell.", "An electron that might trap itself beside it wasn't sought. Only the nearest neighbours are listed, so longer bonds may be left out.", "The remaining notes are on the crystal's structure and ground state.", "The gap in r²SCAN+rVV10 is typically 20 to 30% too narrow, by our tests.", "With spin–orbit coupling a gap in r²SCAN+rVV10 is usually too narrow, so it needn't be nearer the real one than the gap without."], "caution": "Some of these results are doubtful; see the notes after them.", "structure": {"cell": {"a": 6.082}, "sites": [["Zn", "4a", 0, 0, 0], ["Te", "4c", 0.25, 0.25, 0.25]], "relaxed_in": "r²SCAN+rVV10", "starting_structure": "a measured one from the Crystallography Open Database"}, "values": {"host_band_gap_eV": 2.32, "stable_charges": [0, -1], "transition_levels": [{"charges": "0/-1", "above_valence_band_eV": 1.03, "below_conduction_band_eV": 1.29}], "capture_of_a_carrier": {"charge_before": 0, "captures": "electron", "zero_phonon_line_eV": 1.29, "relaxation_energy_eV": 0.16, "mean_phonon_energy_meV": 19, "huang_rhys_factor": 8.5, "classical_barrier_to_nonradiative_capture_eV": 1.96, "emission_peak_if_radiative_eV": 1.13, "emission_width_at_300_K_eV": 0.22}}, "ground_state": {"method": "r²SCAN+rVV10", "program": "our DFT code", "energy_above_hull_meV_per_atom": 0, "magnetic_order": "none"}, "notes_on_the_results": {"notes": ["VASP then relaxed the perfect cell and five of the defect's structures in HSE06, on the same lattice but without dispersion forces. The perfect cell's atoms hardly moved. The valence-band top is the perfect cell's highest level, moved by r²SCAN's step from its k-point to the true top, and the gap of 2.3 eV is HSE06's by our DFT code. These values leave out spin–orbit coupling, which narrows the ground state's gap by 0.28 eV.", "With r²SCAN+rVV10, VASP also relaxed the states that are stable or nearly so in a larger supercell, of 128 atoms whose images lie 17.2 Å apart, and corrected them likewise. That changed their energies by −0.04 eV at +1, +0.05 eV at 0, +0.03 eV at −1 and −0.01 eV at −2. HSE06 wasn't run in that cell, and its energies at those charges are given the same changes.", "As the Fermi level rises through the gap, the defect's charge goes from 0 to −1. (0/−1) lies 1.03 eV above the valence-band top and 1.29 eV below the conduction-band bottom. No positive state was found to be stable in the gap.", "Counting from the valence-band top, the study from r²SCAN+rVV10's energies, in the same gap, has (0/−1) at 1.12 eV; (−1/−2) at 2.12 eV.", "At a charge of 0, with two unpaired electrons and 84% of the atoms' spin on one Ni, it has 4 Te at 2.58 to 2.61 Å, where Zn had 4 Te at 2.63 Å. At a charge of −1, with one unpaired electron and 96% of the atoms' spin on one Ni, it has 4 Te at 2.55 to 2.58 Å, where Zn had 4 Te at 2.63 Å.", "In HSE06 some of the charge is in a band at a charge of +1, so that state is left out.", "The defect's own relaxation in HSE06 gained 0.02 eV at +2, 0.01 eV at 0, 0.01 eV at −1 and 0.00 eV at −2.", "At a charge of 0 the defect can capture an electron from the conduction-band bottom, which frees 1.29 eV. The atoms then move, by 2.4 amu^½ Å in mass-weighted distance, and give 0.16 eV to phonons, so the emission peaks at 1.13 eV. Of that relaxation, 0.06 eV is the correction for the cell's size, mostly for the ions' polarisation beyond it. The motion and its forces are only those within the cell. By the forces that set off that motion, the phonons' mean energy is 19 meV, and so the Huang–Rhys factor is 8.5. That makes the band 0.13 eV wide at half its height in the cold, and 0.22 eV at 300 K. The two states' parabolas cross 2.0 eV up, which is the classical barrier to capture without light. Any error in HSE06's gap passes into these energies. Stiff modes rule the phonons' mean energy, so the Huang–Rhys factor is a lower bound. This isn't the light of a transition within Ni's own d or f shells, which wasn't calculated. In our one test, HSE06 put the emission of C in GaN 0.6 eV too low."]}, "run_times": {"this_property": ["Our DFT code, r²SCAN single point, 2 runs (2 atoms): 4 s (6×6×6 k-mesh) and 5 s (9×9×9 k-mesh) on 4 vCPUs (AMD EPYC).", "Our DFT code, r²SCAN single point with band energies, 3 runs (2 atoms): from 3 s (6×6×6 k-mesh, bands at 9 k-points) to 4 s (6×6×6 k-mesh, bands at 45 k-points) on 4 vCPUs (AMD EPYC), summing to 10 s.", "Our DFT code, HSE06 single point with band energies (2 atoms, 6×6×6 k-mesh, bands at 3 k-points): 14 s on 16 vCPUs (AMD EPYC).", "Our DFT code, r²SCAN DFPT Γ-point phonons, permittivity and Born charges with their ground state (2 atoms, 7×7×7 k-mesh, 7×7×7 k-mesh for the density and further k-points of its own for the field's response): 13 s on 4 vCPUs (AMD EPYC).", "pydefect, finite-size charge corrections, 33 runs: 1 to 4 s each on 4 vCPUs, summing to 77 s.", "Its runs, timed or not, include those on the perfect crystal, and the semilocal search for the defect's structures."]}}